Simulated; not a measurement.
{"formula": "ZnCo2O4", "space_group": "Fd-3m", "property": "the optical frequencies, with the atoms that move in each", "method": {"name": "lattice dynamics at Γ, starting from the crystal as relaxed in MS2", "program": "VASP 6.6.1", "run_in": "MS2", "as_run": ["VASP calculated the vibrations at Γ from displacements in MS2, for the relaxed crystal."], "in_general": "The harmonic frequencies at the zone centre of the primitive cell are calculated in the ground state's own method and magnetic order, for a metal or an insulator. They leave out the longitudinal shift, anharmonicity and the rest of the zone, so they can't show that a crystal is stable. Against 15 or more crystals' measurements, r²SCAN's and HSE06's highest frequency was typically 2 or 3% off, more if soft. Our DFT code gives the force constants, or VASP the forces on displaced atoms, from which our own scripts take them. The scripts impose the crystal's symmetry and the acoustic sum rule, and find the modes."}, "notes": ["VASP calculated the vibrations at Γ from displacements in MS2, for the relaxed crystal."], "values": {"lowest_optical_vibration_at_Γ_in_cm⁻¹": 183, "highest_vibration_at_Γ_without_the_longitudinal_shift_in_cm⁻¹": 727}, "structure": {"origin_choice": 2, "cell": {"a": 8.068}, "sites": [["Zn", "8a", 0.125, 0.125, 0.125], ["Co", "16d", 0.5, 0.5, 0.5], ["O", "32e", 0.2639, 0.2639, 0.2639]], "relaxed_in": "MS2", "starting_structure": "a calculated one from the Materials Project"}, "notes_on_the_results": {"notes": ["Optical vibrations at Γ in cm⁻¹, each with the element that has the largest share of its kinetic energy: 183 (×3, 95% Zn), 202 (×3, 63% Zn), 243 (×3, 75% Co), 373 (×2, 95% Co), 395 (×3, 81% Co), 478 (×3, 100% O), 484 (99% Co), 510 (×2, 100% O), 542 (×3, 97% O), 542 (×2, 95% O), 548 (×3, 75% O), 594 (×3, 70% O), 641 (×3, 98% O), 679 (×3, 83% O), 708 (99% O), 727 (100% O). In a polar crystal these are the transverse frequencies.", "Each element's frequency in cm⁻¹, if one of its atoms moved in every primitive cell, all in step, with the other atoms held, as a root mean square over sites and directions: Zn 219, Co 390 and O 561. The root mean square of all the frequencies at Γ, with the three acoustic ones as zero, is 480 cm⁻¹."]}, "run_times": {"this_calculation": ["VASP, MS2 forces in one displaced cell for Γ phonons, 6 runs (14 atoms, 5×5×5 k-mesh): 3.5 to 6.0 min each on 16 vCPUs, summing to 30 min."]}}